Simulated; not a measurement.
{"formula": "Sc3Ni20P6", "space_group": "Fm-3m", "property": "relaxed structure and formation energy", "method": {"name": "r²SCAN", "program": "dft", "known_error": "On compounds other than oxides and halides in our tests, it missed measured formation enthalpies by 0.06 eV per atom and volumes by 1.6% on average. Its competing phases and elements may have used any of our builds. Put on one zero, their energies agreed within 0.13 meV per atom in nine of ten, but about one magnetic run in fifty ended in another state."}, "notes": ["A learned potential took the relaxation's first steps, and DFT finished it. No distortion of lower symmetry was looked for, except any that an order of spins or orbitals brings, so the crystal may be unstable against one.", "The hull is built from a list of measured and predicted phases of these elements, in the same method. Most of those were relaxed by a learned potential and then loosely by DFT, which in a few left the potential's cell as it was.", "In our tests the cohesive energies of 22 transition metals missed by 0.4 eV per atom on average, and a compound carries its elements' errors in proportion.", "The states at the Fermi level are averaged over about 0.1 eV.", "A label such as Sc1 counts that element's sites, in the structure's order.", "The formation energy is relative to hcp Sc (ferromagnetic in r²SCAN, unlike the real metal; the moments lower that metal by about 40 meV per Sc atom), ferromagnetic fcc Ni and black P (measured enthalpies usually start from red P or else from white P, which lies higher).", "Our list of phases has no other structure of this formula, so none was compared."], "structure": {"cell": {"a": 11.051}, "sites": [["Sc", "4a", 0, 0, 0], ["Sc", "8c", 0.25, 0.25, 0.25], ["Ni", "32f", 0.3846, 0.3846, 0.3846], ["Ni", "48h", 0, 0.1756, 0.1756], ["P", "24e", 0.2618, 0, 0]], "relaxed_in": "r²SCAN", "before_relaxation": {"source": "a calculated one from the Alexandria database", "space_group": "Fm-3m", "cell": {"a": 11.162}, "sites": [["Sc", "4a", 0, 0, 0], ["Sc", "8c", 0.25, 0.25, 0.25], ["Ni", "32f", 0.3846, 0.3846, 0.3846], ["Ni", "48h", 0, 0.1753, 0.1753], ["P", "24e", 0.2619, 0, 0]]}}, "values": {"formation_energy_eV_per_atom": -0.612, "energy_above_hull_meV_per_atom": 11, "cohesive_energy_eV_per_atom": 4.94, "band_gap_eV": 0.0, "states_at_fermi_level_per_eV_per_atom": 0.41, "unenhanced_sommerfeld_coefficient_mJ_per_K2_per_mol_of_atoms": 0.96, "density_g_per_cm3": 7.36, "volume_Å3_per_atom": 11.64, "magnetic_order": "none", "dimensions_of_bonding": 3, "is_polar": false, "nearest_neighbours_Å": {"Ni–P": 2.16, "Sc–Ni": 2.58}, "neighbours": {"Sc1": "12 Ni at 2.74 Å and 6 P at 2.89 Å [ScP₆ octahedron]", "Sc2": "16 Ni (4 at 2.58 and 12 at 3.00 Å)", "Ni1": "3 P at 2.26 Å, 9 Ni (3 at 2.55 and 6 at 2.72 Å) and 1 Sc at 2.58 Å", "Ni2": "2 P at 2.16 Å, 9 Ni (1 at 2.32, 4 at 2.72 and 4 at 2.74 Å) and 3 Sc (1 at 2.74 and 2 at 3.00 Å)", "P": "8 Ni (4 at 2.16 and 4 at 2.26 Å) and 1 Sc at 2.89 Å"}, "lowest_mixture_of_other_formulas": [{"formula": "ScNi4P2", "space_group": "P4_2/mnm", "share_of_atoms": 0.724, "formation_energy_eV_per_atom": -0.86, "structure_is_by_analogy": true}, {"formula": "Ni", "share_of_atoms": 0.276}], "energy_above_that_mixture_meV_per_atom": 11}, "notes_on_the_results": {"notes": ["Through its 6 P, Sc1 shares edges with 12 Ni, and corners with 24 Ni. Through its 3 P, Ni1 shares edges with 3 Ni, and corners with 3 Sc and 15 Ni (Ni–P–Ni 76 to 141°). Through its 2 P, Ni2 shares an edge with 1 Sc, and corners with 14 Ni (Ni–P–Ni 76 to 141°).", "The relaxed crystal is itself among the listed phases, one from Alexandria.", "No lower state came from starting with parallel spins."]}, "run_times": {"relaxation_and_ground_state": ["The learned potential PET-OMat, first guess at the structure, which DFT may not use (29 atoms): 9 s on 4 vCPUs (AMD EPYC).", "r²SCAN single point, 3 runs (29 atoms): from 16 s (5×5×5 k-mesh, light settings) to 42 s (3×3×3 k-mesh, spin-polarised) on 4 vCPUs (Intel Xeon), summing to 77 s.", "r²SCAN single point, 2 runs (29 atoms): 14 s (5×5×5 k-mesh, spin-polarised, light settings) and 14 s (7×7×7 k-mesh) on 16 vCPUs (AMD EPYC).", "r²SCAN relaxation (29 atoms, 5×5×5 k-mesh, 5 steps): 1.8 min on 4 vCPUs (AMD EPYC 7R43).", "r²SCAN single point with band energies (29 atoms, 5×5×5 k-mesh, bands at 47 k-points): 20 s on 16 vCPUs (AMD EPYC).", "Together these used 26 vCPU-minutes."]}}